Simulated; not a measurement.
{"formula": "YMn6GaGe5", "space_group": "P-6m2", "property": "electric field gradients and quadrupole couplings", "method": {"name": "r²SCAN", "program": "dft", "known_error": "In our tests on 74 crystals, none a known magnet or with a U, 83 quadrupole couplings lay typically 10% from the measured ones, but small ones can be far off, and in four salts with nearly degenerate d orbitals Fe's Mössbauer splittings were mostly 1.6 to 3 times too large."}, "notes": ["The gradients are for atoms at rest. Vzz is the tensor's principal value of largest size. A coupling is the size of eQVzz/h, for the isotope's tabulated quadrupole moment Q (Stone, IAEA, INDC(NDS)-0833, 2021). A site's number counts its element's sites in the structure's order.", "The remaining notes are on the crystal's structure and ground state.", "r²SCAN can give a metal moments that are too large, or that the real one lacks, and can choose the wrong order.", "r²SCAN's large moments on Mn made several metals' volumes over 5% too large in our tests."], "caution": "The crystal's structure or ground state is in some doubt; see the notes after the results.", "structure": {"cell": {"a": 5.284, "c": 8.233}, "sites": [["Y", "1a", 0, 0, 0], ["Mn", "6n", 0.5006, 0.4994, 0.2502], ["Ga", "1d", "1/3", "2/3", 0.5], ["Ge", "1c", "1/3", "2/3", 0], ["Ge", "1e", "2/3", "1/3", 0], ["Ge", "1f", "2/3", "1/3", 0.5], ["Ge", "2g", 0, 0, 0.3476]], "relaxed_in": "r²SCAN", "starting_structure": "a calculated one, made by putting other elements into a structure from the Materials Project or the Crystallography Open Database and relaxing it with the learned potential PET-OMat"}, "values": {"sites": {"Y": {"Vzz_1e21_V_per_m2": 0.35, "asymmetry": 0.61}, "Mn": {"Vzz_1e21_V_per_m2": -4.73, "asymmetry": 0.51, "isotope": "55Mn", "quadrupole_coupling_size_MHz": 37.7, "highest_NQR_line_MHz": 10.8}, "Ga": {"Vzz_1e21_V_per_m2": -14.5, "asymmetry": 0.06, "Vzz_axis": "along c", "isotope": "69Ga", "quadrupole_coupling_size_MHz": 59.8, "highest_NQR_line_MHz": 29.9}, "Ge1": {"Vzz_1e21_V_per_m2": -8.02, "asymmetry": 0.47, "isotope": "73Ge", "quadrupole_coupling_size_MHz": 38.0, "highest_NQR_line_MHz": 6.22}, "Ge2": {"Vzz_1e21_V_per_m2": -10.1, "asymmetry": 0.05, "isotope": "73Ge", "quadrupole_coupling_size_MHz": 47.9, "highest_NQR_line_MHz": 7.98}, "Ge3": {"Vzz_1e21_V_per_m2": -13.6, "asymmetry": 0.23, "isotope": "73Ge", "quadrupole_coupling_size_MHz": 64.3, "highest_NQR_line_MHz": 10.7}, "Ge4": {"Vzz_1e21_V_per_m2": -5.06, "asymmetry": 0.68, "isotope": "73Ge", "quadrupole_coupling_size_MHz": 24.0, "highest_NQR_line_MHz": 3.84}}}, "ground_state": {"method": "r²SCAN", "program": "dft", "energy_above_hull_meV_per_atom": 42, "magnetic_order": "antiferromagnetic"}, "notes_on_the_results": {"notes": ["By Löwdin's projections, Ga's p orbital along the axis of Vzz holds 1.02 electrons, and the two across it 0.67 each on average. These counts move charge from anions to cations, so they compare only between sites with like neighbours, and to about 0.03 electron. In our tests such counts followed large changes of a gradient, but not always those of about 10%.", "At Y, Mn, Ge1, Ge2, Ge3 and Ge4, a coarser mesh of k-points may change the gradient by up to a quarter, or by 0.04 × 10²¹ V/m² where it is small.", "The gradients are those of the magnetic state, whose order, uneven filling of the orbitals or slight distortion can give a site a gradient or an asymmetry that the structure's symmetry forbids. Where it makes a site's atoms differ, the largest is given. Vzz runs from −4.73 to −3.59 at Mn. An NQR line leaves out the hyperfine field of that order, which would split it.", "The remaining notes are on the crystal's structure and ground state.", "In its magnetic order, a distortion strains the crystal by up to 0.3% and shifts atoms by up to 0.09 Å, which is averaged out in the structure that is given."]}, "run_times": {"this_property": ["r²SCAN single point with electric field gradients, 2 runs (26 atoms, spin-polarised): 48 s (135 k-points) and 96 s (240 k-points) on 16 vCPUs (AMD EPYC).", "r²SCAN single point (26 atoms, 300 k-points, spin-polarised): 2.2 min on 16 vCPUs (AMD EPYC).", "Together these used 74 vCPU-minutes."]}}